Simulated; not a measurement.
{"fragment": "Si2Cl6", "formula": "Si2Cl6", "covered_by": "N(CH3)2*, 4 in the cell, or 3.2 a nm²", "face": "tetragonal MoSi₂(112)", "about": "Part of a network of reactions for the thermal atomic layer deposition of MoSi2 on itself. The slab was cut from the crystal at rev-vdW-DF2's lattice (a = 3.215, c = 7.867 Å), and is 8.3 Å thick, with its lowest 57% of atoms held and Si outermost. In rev-vdW-DF2 it had the lowest surface energy of 19 endings of 9 low-index faces that aren't polar, each in its smallest cell, at chemical potentials midway between those of the film's equilibria with its two neighbouring solids. In rev-vdW-DF2's tests of this slab with Cl, CO and an adatom, a finer k-mesh than the energies' moved an energy of adsorption by up to 0.02 eV (1.8%), a wider cell (where the site was the same) by 0.03 eV (2.3%), and more held layers by 0.09 eV (7.4%), where the percentages are of those energies' mean size. Its outer atoms shift off their symmetric places, in patterns that lie within 0.02 eV a cell of one another. The film is taken to be this form of the crystal, though it may grow in another, or be amorphous.", "method": "Plane-wave PAW DFT in our DFT code. rev-vdW-DF2 made the structures and vibrations, from starts that learned potentials proposed, and r²SCAN+rVV10, optB88-vdW and RPBE are single points on those structures. optB88-vdW is close kin to rev-vdW-DF2, so their agreement shows little. RPBE has no dispersion, so it binds large fragments too weakly, to the slab and to each other. A star marks what is adsorbed. Energies are electronic, with no zero-point energy unless they say so. PET-MAD ran with D3 dispersion. The slab is Mo24Si60, with its lowest 48 atoms held, in a cell of 1.24 nm² by 30 Å, with a dipole correction. Its k-mesh is 2×2 shifted for structures and 3×3 for energies, which are extrapolated from a Gaussian smearing of 0.2 eV. Each energy had a search for lower electronic states. rev-vdW-DF2's also tested for a magnet, and the other methods have spin only where it found one. In a bond or a structure the slab's atoms are marked (s) and the layer's (l), and z is from the slab's highest atom under the layer alone. Atoms count as bonded within 1.22 times the sum of their covalent radii plus 0.1 Å, and hollows of different stacking aren't told apart. Wavenumbers are with the slab held still, so by the reduced mass the stretch of a bond to one of its atoms is too low, by up to about half where that atom is much the lighter. The layer is held still too, so the stretch of a heavy atom's bond to one of its light atoms can be several times too low. The layer's copies are spectators, and whatever the equation names is added to them. Every structure has that same count, which stay whole on the slab but are arranged anew, and its energy is taken against the layer alone, as its own search arranged it, which needn't be the lowest way. What is added can squeeze the spectators into the rest of a small cell, which can cost more than on a wide face at this coverage. Only a metal atom that is added, bare or in a complex, may bond to spectators, and not if one of its ligands is their like. Any other bond to one counts as another species, and so as another step. Whether such a layer would form, or last at a process's temperature, isn't tested here.", "the_layer_alone_in_rev-vdW-DF2": {"copies_by_their_bonds": {"N to 1 Si": 4}}, "known_errors": ["Against 9 binding energies of H, O and small molecules on Ru, Rh and Ir, derived from measurements, the mean absolute error was 0.33 eV (29% of the mean size) in rev-vdW-DF2, 0.49 (43%) in r²SCAN+rVV10, 0.33 (29%) in optB88-vdW and 0.29 (25%) in RPBE. In rev-vdW-DF2, all of them were too strong. RPBE's error is mostly that of NH₃ and two alkanes, which it binds too weakly or not at all. In rev-vdW-DF2, 7 differences between them of over 0.2 eV (0.61 on average) were 25% off, and 100% had the right sign. So rev-vdW-DF2 missed our pass mark (0.2 eV and 25%, with differences under 50% off and 85% right in sign). Trends between faces are barely tested. No measured case had a halogen, a precursor or a large ligand, or was on Mo or a compound.", "That check is of clean faces. Among spectators only two values were checked, water's binding among O on Ru and CO's barrier to burning among O on Rh (with 0.44 of a layer, against the measured 0.5), and the mean absolute error was 0.18 eV (20% of the mean size) in rev-vdW-DF2, 0.33 (37%) in r²SCAN+rVV10, 0.18 (21%) in optB88-vdW and 0.27 (30%) in RPBE. These are too few for a pass.", "A lower arrangement may exist. A fragment that is no step's reactant has seldom had such a start.", "Of 161 random states and tops on covered faces, a search twice as long from another seed found one lower by over 0.1 eV for 29 (18%), by 1.12 eV at most, and only a higher one for 25. It found one for 1 of the 2 that had none.", "In 14 random cases with no spin in the narrower cells, VASP's r²SCAN+rVV10 gave the saddles' heights over their two ends within 0.008 eV of this program's on average (1.0% of their mean size), and 0.04 eV at worst."], "search": "The learned potential PET-MAD relaxed 56 starts, and then 32 changes to the lowest. The starts brought the free molecule down onto the layer or into a hole in it, or took its poses from the clean face, so a lower form may lie behind a barrier. Another learned potential relaxed the lowest again. DFT relaxed 5 of the proposed structures.", "reaction": "Si2Cl6(g) → Si2Cl6*", "its_energy_eV": {"covered": {"rev-vdW-DF2": -0.58, "r²SCAN+rVV10": -0.61, "optB88-vdW": -0.81, "RPBE": 0.33, "range": "1.14 eV, 196% of their mean size (0.23 eV without RPBE)", "signs": "differ, but only by RPBE's"}, "clean": {"rev-vdW-DF2": -0.58, "r²SCAN+rVV10": -0.6, "optB88-vdW": -0.73, "RPBE": 0.38}}, "rise_from_the_clean_face_eV": {"rev-vdW-DF2": 0.0, "r²SCAN+rVV10": -0.01, "optB88-vdW": -0.08, "RPBE": -0.05, "range": "0.08 eV, of values near zero (0.08 eV without RPBE)", "signs": "too near zero to tell"}, "in_rev-vdW-DF2": {"bonded": "it lies clear of the slab", "bonded_on_the_clean_face": "no bond to the slab", "bonds_to_the_slab_Å": "none, and the nearest contact is 3.68 Å", "own_bonds_Å": {"Cl1–Si2": 2.05, "Si2–Cl3": 2.05, "Si2–Cl4": 2.05, "Si2–Si5": 2.34, "Si5–Cl6": 2.05, "Si5–Cl7": 2.05, "Si5–Cl8": 2.05}, "bader_charge_e": -0.03, "bader_charges_e": {"Cl1": -0.72, "Si2": 2.15, "Cl3": -0.72, "Cl4": -0.73, "Si5": 2.14, "Cl6": -0.72, "Cl7": -0.72, "Cl8": -0.72}, "work_function_eV": {"the_layer_alone": 3.81, "with_it": 3.89}, "wavenumbers_cm-1": "15 20 23 27 30 36 36 63 67 117 118 125 164 165 197 197 227 329 432 561 563 571 577 592", "to_the_nearest_spectators_Å": ["Cl7–H(l) 3.01", "Cl1–H(l) 3.04", "Cl1–H(l) 3.17"], "structure_Å": "Cl1 0.00 0.00 5.50; Si2 1.63 0.97 4.71; Cl3 3.23 -0.31 4.67; Cl4 1.20 1.57 2.80; Si5 2.08 2.82 6.07; Cl6 0.57 4.18 5.84; Cl7 3.87 3.67 5.56; Cl8 2.16 2.21 8.02; H(l) 2.37 5.27 3.50; H(l) -0.20 -2.12 3.35; H(l) -1.97 0.62 3.09"}, "run_times": ["a search for a fragment's layers with the learned potential PET-MAD (165 atoms): 3,953 s on 16 vCPUs (AMD EPYC).", "anneals by molecular dynamics, and relaxations with a learned potential, and not DFT (120 atoms): 122 s on one shared H100.", "relaxations with a learned potential, and not DFT, 2 runs (120 to 128 atoms): 2 to 3 s each on one shared H100.", "rev-vdW-DF2 relaxation of a slab in our DFT code, 10 runs (120 to 128 atoms): 144 to 832 s each on 16 vCPUs (AMD EPYC, Intel Xeon).", "rev-vdW-DF2 single point on a slab in our DFT code, with a search for lower electronic states, 4 runs (120 to 128 atoms): 85 to 1,082 s each on 16 vCPUs (AMD EPYC, Intel Xeon).", "a search for a fragment's poses with the learned potential PET-MAD (92 atoms): 610 s on 16 vCPUs (AMD EPYC).", "a search for a fragment's poses among spectators with the learned potential PET-MAD (128 atoms): 542 s on 16 vCPUs (AMD EPYC).", "r²SCAN+rVV10 single point on a slab in our DFT code, with a search for lower electronic states, 2 runs (120 to 128 atoms): 159 to 194 s each on 16 vCPUs (AMD EPYC).", "optB88-vdW single point on a slab in our DFT code, with a search for lower electronic states, 2 runs (120 to 128 atoms): 51 to 67 s each on 16 vCPUs (AMD EPYC, Intel Xeon).", "RPBE single point on a slab in our DFT code, with a search for lower electronic states, 2 runs (120 to 128 atoms): 42 to 140 s each on 16 vCPUs (AMD EPYC, Intel Xeon).", "rev-vdW-DF2 force constants of an adsorbate by finite differences in our DFT code, 2 runs (128 atoms): 346 to 413 s each on 16 vCPUs (AMD EPYC)."]}